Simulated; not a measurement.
{"formula": "TmP5", "space_group": "P2_1/m", "property": "surface energy and band edges", "of": {"face": "(0 1 0)", "terminations": ["TmP, with P at 1.47 Å beneath it as cut", "P, with P at 0.60 Å and P at 1.13 Å beneath it as cut"]}, "method": {"name": "r²SCAN on a slab, with HSE06 for the band edges that are marked so", "program": "our DFT code", "known_error": "In our tests on ten faces, ionisation energies were on average 0.4 eV off in HSE06 and 0.8 in r²SCAN, and up to 1.1 and 1.7 too low (MgO), and seven faces' affinities 0.3 and 0.4 eV off on average, and up to 0.9 and 1.2; the surface energy is untested."}, "notes": ["The band edges are the crystal's own, and leave out the face's states in the gap, which either side may hold.", "The cut breaks 11.7 Tm–P (2.89 to 2.97 Å) and 3.9 P–P (2.20 Å) bonds per nm², for the two new faces together.", "The slab's two sides differ, so its energy and stress are their means, and any pair of numbers is in the order of the terminations.", "The band edges leave out the 4f levels of Tm, which may really lie in the gap and set the ionisation energy or the affinity.", "The slab is bare and stoichiometric. A learned potential (PET-OMat) chose its cut and starting positions, from which r²SCAN relaxed it, with its middle held. A reconstruction may have been missed.", "The remaining notes are on the crystal's structure and ground state.", "Tm is calculated as trivalent, with its 4f electrons held in the core, so their moment and levels are left out. Its PAW file is pslibrary's, regenerated with an added f projector that was set by agreement with VASP.", "Tm's empty 4f level may really lie below the conduction band, and narrow the gap."], "caution": "Some of these results are doubtful; see the notes after them.", "values": {"mean_surface_energy_J_per_m2": 0.98, "ionisation_energy_eV": [4.51, 5.43], "electron_affinity_eV": [4.18, 5.1], "ionisation_energy_hse06_eV": [4.77, 5.63], "electron_affinity_hse06_eV": [4.08, 4.94], "filled_surface_states_above_valence_top_eV": 0.24, "mean_tensile_surface_stress_averaged_over_directions_N_per_m": 1.1, "outer_atoms_move_out_from_slab_middle_A": [{"Tm": -0.52, "P": 0.08}, {"P": 0.2}]}, "structure": {"cell": {"a": 4.926, "b": 9.335, "c": 5.314, "beta": 102.45}, "sites": [["Tm", "2e", 0.0014, 0.25, 0.3474], ["P", "2e", 0.275, 0.25, 0.8916], ["P", "4f", 0.285, 0.5286, 0.4041], ["P", "4f", 0.3841, 0.5929, 0.0437]], "relaxed_in": "r²SCAN", "starting_structure": "a calculated one from the Materials Project", "slab": {"atoms": 36, "thickness_A": 28.0, "surface_cell": {"a": 4.93, "b": 5.31, "gamma": 102.4}}}, "ground_state": {"method": "r²SCAN", "program": "our DFT code", "energy_above_hull_meV_per_atom": 0, "magnetic_order_without_4f_moments": "none"}, "notes_on_the_results": {"notes": ["Relaxing moves P atoms by up to 1.1 Å, so the values are of a face that has rearranged, and may no longer end as it was cut.", "Another cut of this face gives 0.98 J/m².", "The remaining notes are on the crystal's structure and ground state.", "In r²SCAN, a gap as narrow as this crystal's is often half the real one, or less."]}, "run_times": {"this_property": ["The learned potential PET-OMat, first guess at the structure, which DFT may not use (12 atoms): 12 s on 4 vCPUs (AMD EPYC).", "The learned potential PET-OMat, screening and relaxations of candidate slabs, 4 runs (at most 128 atoms): from 45 s (1 face) to 5.7 min (14 faces) on 16 vCPUs (AMD EPYC), summing to 10 min.", "Our DFT code, r²SCAN relaxation in a fixed cell, 11 runs (cell with vacuum): from 47 s (36 atoms, 12 k-points, 7 steps) to 3.6 min (60 atoms, 9 k-points, 24 steps) on 16 vCPUs (Intel Xeon), summing to 17 min.", "Our DFT code, r²SCAN single point, 17 runs: from 14 s (24 atoms, 16 k-points, cell with vacuum) to 83 s (84 atoms, 9 k-points, cell with vacuum) on 16 vCPUs (Intel Xeon), summing to 12 min.", "Our DFT code, r²SCAN single point, 4 runs: from 19 s (12 atoms, 135 k-points) to 47 s (36 atoms, 6 k-points, cell with vacuum) on 4 vCPUs (Intel Xeon), summing to 1.8 min.", "Our DFT code, r²SCAN single point with band energies, 4 runs (cell with vacuum): from 71 s (60 atoms, 15 k-points, bands at 14 k-points) to 2.3 min (72 atoms, 18 k-points, bands at 22 k-points) on 16 vCPUs (Intel Xeon), summing to 7.4 min.", "Our DFT code, r²SCAN single point with band energies, 2 runs (12 atoms, bands at 1 k-point): 13 s (72 k-points) and 13 s (90 k-points) on 4 vCPUs (Intel Xeon).", "Our DFT code, HSE06 single point with band energies (12 atoms, 72 k-points, bands at 3 k-points): 2.4 min on 16 vCPUs (Intel Xeon).", "Our DFT code, HSE06 single point, 5 runs (cell with vacuum): from 8.3 min (24 atoms, 16 k-points) to 2.4 h (60 atoms, 4 k-points) on 16 vCPUs, summing to 3.7 h.", "Together these used 73 vCPU-hours.", "These runs were for 5 cuts of its faces together."]}}